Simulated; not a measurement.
{"formula": "KSeH", "space_group": "P2_1/m", "property": "spin–orbit splittings at the band edges", "method": {"name": "r²SCAN with spin–orbit coupling", "program": "dft", "known_error": "In our tests on 11 semiconductors with no atom heavier than tellurium, r²SCAN's split-off energies were typically 5% under the measured ones (in Carrier and Wei, arXiv:cond-mat/0403409), while its gaps are usually too narrow, and its spin splittings have had only one test against measurement (Sakano et al., arXiv:1205.3005)."}, "notes": ["The bands, and so the gap, were made self-consistent with spin–orbit coupling, with no atom moved.", "The crystal has an inversion, which with time reversal keeps every level twofold, so no band's spins are split.", "The remaining notes are on the crystal's structure and ground state.", "The gap in r²SCAN+rVV10 is typically 20 to 30% too narrow, by our tests."], "structure": {"cell": {"a": 4.403, "b": 5.125, "c": 6.754, "beta": 101.78}, "sites": [["K", "2e", 0.2497, 0.25, 0.2558], ["H", "2e", 0.5448, 0.25, 0.8931], ["Se", "2e", 0.2437, 0.25, 0.7502]], "relaxed_in": "r²SCAN+rVV10", "starting_structure": "a calculated one from the Alexandria database"}, "values": {"r²SCAN_gap_without_the_coupling_eV": 3.33, "r²SCAN_gap_with_the_coupling_eV": 3.22, "valence_top_at": "Γ", "conduction_bottom_at": "Γ", "valence_spin_splitting_meV": 0, "valence_spin_splitting_coefficient_α_eV_Å": 0, "conduction_spin_splitting_meV": 0, "conduction_spin_splitting_coefficient_α_eV_Å": 0}, "ground_state": {"method": "r²SCAN+rVV10", "program": "dft", "energy_above_hull_meV_per_atom": 0, "magnetic_order": "none"}, "notes_on_the_results": {"notes": ["Without the coupling, neither edge is a threefold level that lies clear of the other bands, so no split-off energy is given."]}, "run_times": {"this_property": ["r²SCAN single point, 2 runs (6 atoms): 5 s (60 k-points) and 12 s (270 k-points) on 4 vCPUs (Intel Xeon).", "r²SCAN single point with band energies, 2 runs (6 atoms, 60 k-points): 5 s (bands at 5 k-points) and 15 s (bands at 144 k-points) on 4 vCPUs (Intel Xeon).", "r²SCAN+SOC single point with band energies (6 atoms, 60 k-points, with a search for the band edges over many further k-points): 8 s on 16 vCPUs (Intel Xeon).", "Together these used 4.6 vCPU-minutes."]}}